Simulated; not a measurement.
{"formula": "Eu2TeI2", "space_group": "R-3m", "property": "Mössbauer parameters", "of": {"nucleus": "151Eu"}, "method": {"name": "r²SCAN+rVV10", "program": "dft", "known_error": "In our tests its isomer shifts missed 26 measured ones by 1.3 mm/s on average, of a range of 14."}, "notes": ["The parameters are for atoms at rest. Velocities are for the γ ray of 21.54 keV. The coupling is eQVzz, for the ground level's tabulated quadrupole moment Q of +903 mb (Stone, IAEA, INDC(NDS)-0833, 2021).", "The isomer shift is against EuF₃, from the density at the nucleus by a straight line that is fitted to the measured shifts of 26 sites. It spreads the shifts of Eu(II) about half as widely again as they are measured. For Eu(III) it has held only in oxides and a fluoride. Beside Cl and Br, r²SCAN left that ion partly divalent, and its shift 4 mm/s too low. We haven't compared this nucleus's calculated couplings with measured ones.", "Spin–orbit coupling is left out, which can move the gradients at and beside Eu, Te and I. In our tests it moved some heavy elements' by next to nothing, and Bi's in Bi₂Se₃ by over half.", "The gradients are those of the magnetic state, whose order, uneven filling of the orbitals or slight distortion can give a site a gradient or an asymmetry that the structure's symmetry forbids.", "The remaining notes are on the crystal's structure and ground state.", "r²SCAN can make the volume of a compound of divalent Eu 5% too small.", "r²SCAN puts europium's filled 4f states too high, so the real gap may be much wider than r²SCAN's.", "The ground state's two gaps alone don't show whether spin–orbit coupling has inverted the bands.", "With spin–orbit coupling a gap in r²SCAN+rVV10 is usually too narrow, unless the bands are inverted, so it needn't be nearer the real one than the gap without.", "r²SCAN+rVV10 can choose the wrong magnetic order, or give one to a crystal that really has none."], "caution": "The crystal's structure or ground state is in some doubt; see the notes after the results.", "values": {"sites": {"Eu": {"isomer_shift_mm_per_s": -12.7, "quadrupole_coupling_mm_per_s": 0.64, "Vzz_1e21_V_per_m2": 0.51, "asymmetry": 0, "Vzz_axis": "along c"}}}, "structure": {"cell": {"a": 4.619, "c": 32.3}, "sites": [["Eu", "6c", 0, 0, 0.3918], ["Te", "3a", 0, 0, 0], ["I", "6c", 0, 0, 0.2184]], "relaxed_in": "r²SCAN+rVV10", "starting_structure": "a calculated one from the Alexandria database"}, "ground_state": {"method": "r²SCAN+rVV10", "program": "dft", "energy_above_hull_meV_per_atom": 9, "magnetic_order": "ferromagnetic", "kind_of_order_is_decided_in_this_method": false}, "notes_on_the_results": {"notes": ["No hyperfine field is given, since in our tests at Eu and Gd its contact part was 3 to 8 times the whole measured field.", "The remaining notes are on the crystal's structure and ground state.", "The magnetic order is undecided, since the lowest states are too close to rank with confidence."]}, "run_times": {"this_property": ["r²SCAN+rVV10 single point with electric field gradients (5 atoms, 242 k-points, spin-polarised): 32 s on 4 vCPUs (AMD EPYC)."]}}